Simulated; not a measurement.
{"formula": "ZnSiAs2", "space_group": "I-42d", "property": "the electronic and static permittivities, Born charges and optical vibrations at Γ", "method": {"name": "a repeat of the dielectric response, starting from the crystal as relaxed in r²SCAN", "program": "VASP 6.6.1", "run_in": "r²SCAN", "the_first_calculation_was_run_in": "r²SCAN", "as_run": ["VASP calculated the response to a field from finite fields, and the vibrations at Γ from displacements in r²SCAN, for the crystal as our DFT code relaxed it."], "by_quantity": ["birefringence: r²SCAN, of the electrons alone, at long wavelengths; in size", "refractive index: r²SCAN, of the electrons alone, at long wavelengths"], "the_first_calculation_in_general": "Perturbation theory gives the electronic permittivity and, except in most magnets, the Born charges. Where it can't take the ground state's functional, another stands in. Harmonic vibrations give the ions' part. Against measurements, r²SCAN's electronic permittivity was typically 5% off (HSE06's 2%), at worst 31% high or 66% low, and the top frequency 3%. Across 120 crystals, r²SCAN's static permittivity was typically 4% off below 20, and 21% above. Our DFT code gives the electrons' response and force constants. A repeat uses VASP. Our own scripts take slopes where runs give only forces or Berry phases, impose symmetry and sum rules, find the modes, and apply Gonze and Lee's formulas.", "caveats": ["VASP's response to a field is on a fixed k-mesh, and unlike our DFT code's has no test of its own error."]}, "notes": ["VASP calculated the response to a field from finite fields, and the vibrations at Γ from displacements in r²SCAN, for the crystal as our DFT code relaxed it.", "VASP's response to a field is on a fixed k-mesh, and unlike our DFT code's has no test of its own error. We set its finite fields up to 2.5 times as strong as those from which VASP warns of tunnelling."], "values": {"electronic_permittivity": 10.92, "static_permittivity": 12.5, "refractive_index": 3.305, "birefringence": 0.039, "lowest_optical_vibration_at_Γ_in_cm⁻¹": 82, "highest_vibration_at_Γ_without_the_longitudinal_shift_in_cm⁻¹": 396, "highest_vibration_at_Γ_with_the_longitudinal_shift_in_cm⁻¹": 408}, "structure": {"cell": {"a": 5.606, "c": 10.926}, "sites": [["Zn", "4a", 0, 0, 0], ["Si", "4b", 0, 0, 0.5], ["As", "8d", 0.2628, 0.25, 0.125]], "relaxed_in": "r²SCAN", "starting_structure": "a calculated one from the Materials Project"}, "notes_on_the_results": {"notes": ["Electronic permittivity ε∞, with the ions held: 10.84 in the plane of a and b and 11.10 along c, with a mean of 10.92. Well below the gap and above the vibrations, the mean gives a refractive index of 3.305, and the birefringence is 0.039, with the higher index for a field along c.", "Born charges in e, as means over directions: Zn +1.79 (principal values +1.59, +1.90 and +1.90), Si +1.85, As −1.82.", "Static permittivity, with the ions free and the cell held: 12.5 in the plane of a and b and 12.6 along c, with a mean of 12.5. Of the 1.62 that the ions add to the mean, 0.45 comes from the vibration at 396 cm⁻¹ (kinetic energy 80% Si and 20% As), 0.30 from that at 206 cm⁻¹ (60% Zn and 34% As) and 0.26 from that at 378 cm⁻¹ (72% Si and 28% As). The lowest vibration that adds 0.1 or more is at 135 cm⁻¹ (65% As, 19% Zn and 16% Si), and adds 0.12. The polar vibrations' mean frequency, weighted by what each adds and taken over inverse squares, is 246 cm⁻¹. That leaves out those under 135 cm⁻¹, which together add only 0.03.", "Optical vibrations at Γ, without the longitudinal shift, in cm⁻¹: 82* (×2), 112, 115*, 135* (×2), 200, 202, 206* (×2), 225, 232* (×2), 240, 242*, 376* (×2), 378*, 396, 396* (×2). Those marked * are infrared-active. The lowest one's kinetic energy is 51% Zn and 46% As, and the highest one's 80% Si and 20% As. With the field that a long polar wave brings, the highest frequency in any direction is 408 cm⁻¹."]}, "run_times": {"this_calculation": ["VASP, r²SCAN finite-field permittivity and Born charges with their ground state (8 atoms, 6×6×6 k-mesh): 83 min on 16 vCPUs (AMD EPYC).", "VASP, r²SCAN forces in one displaced cell for Γ phonons, 7 runs (8 atoms, 147 k-points): 2.0 to 2.6 min each on 16 vCPUs, summing to 16 min.", "Together these used 26 vCPU-hours."]}}